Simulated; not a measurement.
{"series": "Crystals of Ti with 2 ligands bound by 1 N, 2 ligands bound by 2 N", "what_changes": "the ligands, or the crystal's form", "about": "These values are gathered from the members' own records, and the series may have further members that aren't given here. A pair of members is compared in the methods that have both. The methods disagree on it if two put it in opposite orders, each by more than any stated margin, and it's otherwise too close to tell if one is within that margin. Signs are counted likewise. A percentage is null where the mean size is within the margin. Agreement between methods doesn't show that they're right.", "quantities": [{"quantity": "the static energy of sublimation, in kJ/mol", "methods_and_checks": ["Plane-wave PAW DFT in VASP 6.6.1, at 520 eV, without spin–orbit coupling. rev-vdW-DF2 relaxed the crystal, with its cell and in its starting symmetry unless a mode at Γ proved clearly unstable, and the free molecule. r²SCAN-D4, r²SCAN+rVV10 and, in all but the dearest crystals, PBE0-D4 are single points on those structures. The compound is taken to stay this crystal and to evaporate whole: melting, other crystal forms, the loss of a ligand and decomposition weren't calculated, so a value doesn't show that it can be sublimed. In a check against measurements, rev-vdW-DF2 met our marks for enthalpies and temperatures, but missed our mark for changes between like compounds. They're mostly halides, carbonyls, cyclopentadienyls and β-diketonates, with no amide or alkoxide. Some vibrations, single points and gases' shapes were redone after its first scores. On 69 measured crystals the enthalpy's mean error was 13% in rev-vdW-DF2, 13% in r²SCAN-D4, 19% in r²SCAN+rVV10 and 11% in PBE0-D4, with biases of +8%, +3%, +17% and +3%. Part of that is the measurements', as two of one compound differ by 13% on average, in the 39 that have several. In rev-vdW-DF2 the change between 92 like pairs was off by 14 kJ/mol (81% of its mean size), with the right sign in 40 of the 53 changes of 10 kJ/mol or more. On 29, the kelvins at which a measured pressure is reached were off by 8%, 12%, 8% and 12%, in that order of methods, and the pressures by a mean 1.0, 1.6, 1.0 and 1.7 powers of ten. For the 16 metal-organics, hypothetical packings included, log10 of the calculated pressure over the measured one averaged +1.2, +1.9, +0.1 and +2.4, and 9 M(acac)3's entropies of sublimation were 12 to 20% too high, which r²SCAN+rVV10's high enthalpies offset. Hypothetical packings were off by 24% in 25 enthalpies and 15% in 6 temperatures, in rev-vdW-DF2. The worst temperature, ZrBr4's, was off by -44%."], "members": [{"member": "Ti(C6H7N2)2(NMe2)2 (C6H7N2 is CN=c1cccc[n-]1; NMe2 is C[N-]C) in Fdd2, COD 2102398", "rev-vdW-DF2": 122.9, "r²SCAN-D4": 115.2, "r²SCAN+rVV10": 131.1, "PBE0-D4": 108.4}, {"member": "Ti(C14H25N2)2(NMe2)2 (C14H25N2 is CC(=NC1CCCCC1)[N-]C1CCCCC1; NMe2 is C[N-]C) in P2_1, COD 4069375", "rev-vdW-DF2": 173.2, "r²SCAN-D4": 146.0, "r²SCAN+rVV10": 175.7, "PBE0-D4": 137.3}], "agreement": {"margin": 2.0, "all methods": {"on_each_member's_sign": {"agree": 2, "disagree": 0}, "on_each_pair's_order": {"agree": 1, "disagree": 0}}, "r²SCAN-D4 against rev-vdW-DF2": {"on_each_member's_sign": {"agree": 2, "disagree": 0}, "on_each_pair's_order": {"agree": 1, "disagree": 0}, "mean_difference": -17.4, "mean_absolute_difference_as_percent_of_the_mean_size": 11.8, "mean_absolute_difference_in_changes_between_members_as_percent_of_their_mean_size": 38.8}, "r²SCAN+rVV10 against rev-vdW-DF2": {"on_each_member's_sign": {"agree": 2, "disagree": 0}, "on_each_pair's_order": {"agree": 1, "disagree": 0}, "mean_difference": 5.35, "mean_absolute_difference_as_percent_of_the_mean_size": 3.6, "mean_absolute_difference_in_changes_between_members_as_percent_of_their_mean_size": 11.3}, "PBE0-D4 against rev-vdW-DF2": {"on_each_member's_sign": {"agree": 2, "disagree": 0}, "on_each_pair's_order": {"agree": 1, "disagree": 0}, "mean_difference": -25.2, "mean_absolute_difference_as_percent_of_the_mean_size": 17.0, "mean_absolute_difference_in_changes_between_members_as_percent_of_their_mean_size": 42.5}}}]}